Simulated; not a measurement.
{"formula": "SrCa2Sn9", "space_group": "P4/mmm", "property": "Bader charges", "method": {"name": "r²SCAN, with Bader's analysis of the density", "program": "our DFT code", "known_error": "In our tests on over 100 crystals, our DFT code's and VASP's mean charges of an element differed by 0.01 e in the median, and by about 0.3 e at most, in perchlorates, where our DFT code's match a calculation with all the electrons."}, "notes": ["A Bader charge is not an oxidation state: in a salt it's usually smaller, and in an alloy it also counts how the atoms share the space.", "Our own script averages the atoms' charges, and gives any maximum of the density on a bond between two like atoms of a non-metal or metalloid to those atoms.", "Electrons between the atoms, as in an electride, count as an atom's unless the density has a maximum there.", "The values leave out spin–orbit coupling.", "The remaining notes are on the crystal's structure and ground state.", "r²SCAN puts grey tin, the reference for Sn, about 0.1 eV per atom too far below white tin, the metal (against the real difference in Mehl et al., arXiv:2010.07168). So a metal's formation energy can be about 0.1 eV too high for each Sn atom, as our fit to measured intermetallics also finds, with a wide scatter. That changes its energy above the hull only where elemental Sn is a competing phase."], "structure": {"cell": {"a": 4.785, "c": 14.274}, "sites": [["Sr", "1a", 0, 0, 0], ["Ca", "2g", 0, 0, 0.3357], ["Sn", "1c", 0.5, 0.5, 0], ["Sn", "2e", 0, 0.5, 0.5], ["Sn", "2h", 0.5, 0.5, 0.3356], ["Sn", "4i", 0, 0.5, 0.1719]], "relaxed_in": "r²SCAN", "starting_structure": "a calculated one from the Alexandria database"}, "values": {"mean_charges_e": {"Sr": 1.28, "Ca": 1.33, "Sn": -0.44}, "mean_basin_volumes_Å3": {"Sr": 18.7, "Ca": 14.5, "Sn": 31.0}}, "ground_state": {"method": "r²SCAN", "program": "our DFT code", "energy_above_hull_meV_per_atom": 65, "magnetic_order": "none"}, "run_times": {"this_property": ["Our DFT code, r²SCAN single point with Bader charges (12 atoms, 288 k-points): 39 s on 4 vCPUs (AMD EPYC)."]}}